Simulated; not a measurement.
{"formula": "Pu2Pt3Si5", "space_group": "Ibam", "property": "electric field gradients and quadrupole couplings", "method": {"name": "r²SCAN", "program": "dft", "known_error": "These runs use the DFT code's usual PAW data, as the ground state did."}, "notes": ["The gradients are for atoms at rest. Vzz is the tensor's principal value of largest size. A site's number counts its element's sites in the structure's order.", "Spin–orbit coupling is left out, which can move the gradients at and beside Pu and Pt. In our tests it moved some heavy elements' by next to nothing, and Bi's in Bi₂Se₃ by over half.", "The gradients are those of the magnetic state, whose order, uneven filling of the orbitals or slight distortion can give a site a gradient or an asymmetry that the structure's symmetry forbids. Where it makes a site's atoms differ, the largest is given.", "The remaining notes are on the crystal's structure and ground state.", "A partly filled 5f shell has several states in r²SCAN, and a calculation can end in one that is up to 0.1 eV per atom above the lowest, with another gap and another ranking of the magnetic orders. In our tests, r²SCAN's volumes for metals with moments on plutonium ran from 6% too small to 10% too large.", "The ground state's moments on plutonium are the spins alone, without the orbital moments that spin–orbit coupling brings. The real moments on plutonium, and their order, may be quite different, and in many such metals they vanish.", "DFT can miss strong correlation in the 5f bands of plutonium, so the real states at the Fermi level may be quite different.", "r²SCAN can give a metal moments that are too large, or that the real one lacks, and can choose the wrong order."], "caution": "Some of these results are doubtful; see the notes after them.", "structure": {"cell": {"a": 9.966, "b": 11.436, "c": 6.07}, "sites": [["Pu", "8j", 0.2303, 0.3705, 0], ["Pt", "4a", 0, 0, 0.25], ["Pt", "8j", 0.1104, 0.6374, 0], ["Si", "4b", 0.5, 0, 0.25], ["Si", "8g", 0, 0.2278, 0.25], ["Si", "8j", 0.1508, 0.1119, 0]], "relaxed_in": "r²SCAN", "starting_structure": "a calculated one from the Materials Project"}, "values": {"sites": {"Pu": {"Vzz_1e21_V_per_m2": null}, "Pt1": {"Vzz_1e21_V_per_m2": -11.1, "asymmetry": 0.21, "Vzz_axis": "along a"}, "Pt2": {"Vzz_1e21_V_per_m2": -4.52, "asymmetry": 0.58, "Vzz_axis": "towards a neighbouring Si"}, "Si1": {"Vzz_1e21_V_per_m2": -2.05, "asymmetry": 0.43}, "Si2": {"Vzz_1e21_V_per_m2": -2.96, "asymmetry": 0.39}, "Si3": {"Vzz_1e21_V_per_m2": 2.71, "asymmetry": 0.72}}}, "ground_state": {"method": "r²SCAN", "program": "dft", "energy_above_hull_meV_per_atom": 0, "magnetic_order": "antiferromagnetic"}, "notes_on_the_results": {"notes": ["In 10²¹ V/m², Vzz comes out as −30.1 (asymmetry 0.59) at Pu. That isn't given as a value, since the f shell may be partly filled, and this calculation can't be relied on for which of its orbitals are filled.", "By Löwdin's projections in the DFT code, Pt1's d orbitals hold 8.95 electrons, and dxy + dx²−y² − (dxz + dyz)/2 − dz² is +0.03, with z along the axis of Vzz; Pt2's d orbitals hold 8.86 electrons, and dxy + dx²−y² − (dxz + dyz)/2 − dz² is −0.05, with z along the axis of Vzz. These counts move charge from anions to cations, so they compare only between sites with like neighbours, and to about 0.03 electron. A positive imbalance makes Vzz more positive, but uneven p orbitals, which aren't counted, often outweigh it.", "The gradient at Pt1 and Pt2 is what is left of large parts that cancel.", "At Si1, Si2 and Si3, a coarser mesh of k-points may change the gradient by up to a quarter, or by 0.04 × 10²¹ V/m² where it is small.", "We haven't compared a gradient at Pt1 and Pt2 with measurement, so the known error doesn't cover it."]}, "run_times": {"this_property": ["r²SCAN single point with electric field gradients (40 atoms, 144 k-points, spin-polarised): 2.5 min on 16 vCPUs (Intel Xeon).", "r²SCAN single point with electric field gradients on a coarser k-mesh as a check (40 atoms, 90 k-points, spin-polarised): 4.1 min on 16 vCPUs (Intel Xeon).", "r²SCAN single point (40 atoms, 144 k-points, spin-polarised): 24 min on 32 vCPUs (Intel Xeon).", "Together these used 14 vCPU-hours."]}}